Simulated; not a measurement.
{"formula": "La2O2Te", "space_group": "I4/mmm", "property": "refractive index and optical absorption", "method": {"name": "r²SCAN with spin–orbit coupling, by independent particles, with the shift that would give HSE06's gap without the coupling, and without excitons, local fields or phonons", "program": "dft", "known_error": "In our tests it missed 15 measured gaps of compounds of Tl, Pb or Bi by 0.4 eV on average, mostly too low, and eight refractive indices were 4% too high."}, "notes": ["Each transition is smeared by 0.1 eV, which limits how well an onset is placed.", "r²SCAN misplaces the f levels of La, so the transitions from or to them are unreliable.", "The onsets share the error of HSE06's gap. In our tests on 150 semiconductors to which it gave 1 to 4 eV, HSE06 missed the measured gap by 0.3 eV on average, and was up to about 1 eV too narrow in ionic ones.", "The remaining notes are on the crystal's structure and ground state.", "The gap in r²SCAN is typically 20 to 30% too narrow, by our tests.", "With spin–orbit coupling a gap in r²SCAN is usually too narrow, so it needn't be nearer the real one than the gap without."], "values": {"refractive_index_at_long_wavelengths": 2.45, "electronic_permittivity": 5.98, "refractive_index_at_589_nm": 2.62, "refractive_index_at_589_nm_by_polarisation": {"across c": 2.69, "along c": 2.47}, "birefringence_at_long_wavelengths": 0.142, "birefringence_at_589_nm": 0.215, "abbe_number": 9.4, "onset_of_direct_absorption_at_1_per_μm_eV": 2.81, "onset_above_band_gap_eV": 0.22, "onset_of_direct_absorption_at_10_per_μm_eV": 3.18, "direct_absorption_at_589_nm_per_μm": 0, "efficiency_of_an_ideal_solar_cell_0.5_μm_thick_by_direct_absorption_percent": 6.1}, "structure": {"cell": {"a": 4.131, "c": 13.159}, "sites": [["La", "4e", 0, 0, 0.3409], ["O", "4d", 0, 0.5, 0.25], ["Te", "2a", 0, 0, 0]], "relaxed_in": "r²SCAN", "starting_structure": "a measured one from the Crystallography Open Database"}, "ground_state": {"method": "r²SCAN", "program": "dft", "energy_above_hull_meV_per_atom": 0, "magnetic_order": "none"}, "notes_on_the_results": {"notes": ["Every transition is moved up by 0.47 eV, which without the coupling would make the least direct gap 3.06 eV, as in HSE06. The coupling narrows r²SCAN's least direct gap by 0.25 eV, to 2.33 eV, which the shift makes 2.80 eV. It narrows r²SCAN's band gap by 0.19 eV, and the same change turns the 2.78 eV in HSE06 into 2.59 eV.", "Some polarisation reaches 1 per μm at 2.80 eV, and at 3.30 eV all of them do, a spread of 0.50 eV. By axis, it is first reached at 2.80 eV across c and 3.30 eV along c.", "Up to 10 eV, the mean ε₂, smoothed, has peaks of 9.2 at 5.1 eV and 7.7 at 6.8 eV.", "Sunlight (AM1.5G) offers 5.2 mA/cm² above the band gap of 2.59 eV, of which a film 500 nm thick on a mirror, with no reflection at its front, absorbs 2.9. With only the radiative loss of a perfect absorber with that gap, a film's efficiency would be 6.1%.", "Without the coupling, by the same functional and shift, absorption would reach 1 per μm at 3.06 eV, which is 0.28 eV above its band gap of 2.78 eV; the spread between polarisations would be 0.75 eV; the index at 589 nm would be 2.61; the Abbe number would be 10.4; a film's efficiency would be 3.5%."]}, "run_times": {"this_property": ["r²SCAN single point (5 atoms, 100 k-points): 5 s on 4 vCPUs (AMD EPYC).", "HSE06 single point with band energies (5 atoms, 147 k-points, bands at 4 k-points): 50 s on 16 vCPUs (Intel Xeon).", "r²SCAN+SOC single point with band energies (5 atoms, 100 k-points, with a search for the band edges): 18 s on 16 vCPUs (AMD EPYC).", "r²SCAN+SOC single point with independent-particle optics (5 atoms, 147 k-points, 9,408-point k-mesh for the optics, 92 empty bands): 5.7 min on 16 vCPUs (AMD EPYC).", "r²SCAN single point with independent-particle optics (5 atoms, 147 k-points, 9,408-point k-mesh for the optics, 46 empty bands): 21 s on 16 vCPUs (AMD EPYC).", "r²SCAN single point with independent-particle optics (5 atoms, 147 k-points, 46 empty bands): 29 s on 4 vCPUs (AMD EPYC).", "Together these used 1.9 vCPU-hours."]}}